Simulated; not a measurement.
{"formula": "HgSn3SbP", "space_group": "P2_1/m", "property": "Bader charges", "method": {"name": "r²SCAN+rVV10, with Bader's analysis of the density", "program": "our DFT code", "known_error": "In our tests on over 100 crystals, our DFT code's and VASP's mean charges of an element differed by 0.01 e in the median, and by about 0.3 e at most, in perchlorates, where our DFT code's match a calculation with all the electrons."}, "notes": ["Sites are numbered by element in the order of the structure's list, and are given only where an element's atoms differ by 0.05 e or more.", "A Bader charge is not an oxidation state: in a salt it's usually smaller, and in an alloy it also counts how the atoms share the space.", "Our own script averages the atoms' charges, and gives any maximum of the density on a bond between two like atoms of a non-metal or metalloid to those atoms.", "Electrons between the atoms, as in an electride, count as an atom's unless the density has a maximum there.", "The values leave out spin–orbit coupling."], "values": {"mean_charges_e": {"Hg": -0.27, "Sn": 0.56, "Sb": -0.46, "P": -0.96}, "charges_of_unlike_sites_e": {"Sn1": 0.49, "Sn2": 0.49, "Sn3": 0.71}, "mean_basin_volumes_Å3": {"Hg": 29.4, "Sn": 24.7, "Sb": 33.4, "P": 25.2}}, "structure": {"cell": {"a": 7.206, "b": 4.022, "c": 11.468, "beta": 102.54}, "sites": [["Hg", "2e", 0.1435, 0.25, 0.179], ["Sn", "2e", 0.0674, 0.25, 0.6812], ["Sn", "2e", 0.546, 0.25, 0.6796], ["Sn", "2e", 0.7359, 0.25, 0.0147], ["Sb", "2e", 0.7364, 0.25, 0.4455], ["P", "2e", 0.3799, 0.25, 0.8709]], "relaxed_in": "r²SCAN+rVV10", "starting_structure": "a calculated one from the Alexandria database"}, "ground_state": {"method": "r²SCAN+rVV10", "program": "our DFT code", "energy_above_hull_meV_per_atom": 83, "magnetic_order": "none"}, "run_times": {"this_property": ["Our DFT code, r²SCAN+rVV10 single point with Bader charges (12 atoms, 294 k-points): 21 s on 16 vCPUs (AMD EPYC)."]}}